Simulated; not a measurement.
{"formula": "TaNb14Ge", "space_group": "P4/mmm", "property": "electric field gradients and quadrupole couplings", "method": {"name": "r²SCAN", "program": "dft", "known_error": "In our tests on 74 crystals, 83 quadrupole couplings of various elements lay typically 10% from the measured ones, and within 25% four times in five, though small ones can be far off."}, "notes": ["Spin–orbit coupling is left out, which can move the gradients at and beside Ta. In our tests it moved some heavy elements' by next to nothing, and Bi's in Bi₂Se₃ by over half."], "caution": "Some of these results are doubtful; see the notes after them.", "structure": {"cell": {"a": 6.586, "c": 6.594}, "sites": [["Ta", "1a", 0, 0, 0], ["Nb", "1b", 0, 0, 0.5], ["Nb", "1d", 0.5, 0.5, 0.5], ["Nb", "2e", 0, 0.5, 0.5], ["Nb", "2f", 0, 0.5, 0], ["Nb", "8r", 0.2492, 0.2492, 0.2516], ["Ge", "1c", 0.5, 0.5, 0]], "relaxed_in": "r²SCAN", "starting_structure": "a calculated one from the Alexandria database"}, "values": {"sites": null}, "ground_state": {"method": "r²SCAN", "program": "dft", "energy_above_hull_meV_per_atom": 47, "magnetic_order": "none"}, "notes_on_the_results": {"notes": ["The gradients are for atoms at rest. Vzz is the tensor's principal value of largest size, in 10²¹ V/m², and η its asymmetry. C_Q is the size of eQVzz/h, for ⁹³Nb, which has spin 9/2 and Q = −320 mb (Stone, IAEA, INDC(NDS)-0833, 2021). A site's number counts its element's sites in the structure's order. None is given as a value, since a gradient at Nb didn't settle.", "At Nb1, Vzz = −0.79 along c and η = 0, so ⁹³Nb has C_Q = 6.10 MHz and its highest NQR line at 1.02 MHz. A coarser mesh of k-points changes it by 23%.", "At Nb2, Vzz = +9.24 along c and η = 0, so ⁹³Nb has C_Q = 71.5 MHz and its highest NQR line at 11.9 MHz.", "The gradient at Nb3 didn't settle, since its Vzz of about +0.50 changes by 0.14 on a coarser mesh of k-points.", "At Nb4, Vzz = +9.77 at right angles to c and η = 0.12, so ⁹³Nb has C_Q = 75.6 MHz and its highest NQR line at 12.6 MHz.", "At Nb5, Vzz = +3.01 along its bonds to Ge and Nb and η = 0.29, so ⁹³Nb has C_Q = 23.3 MHz and its highest NQR line at 3.86 MHz.", "By Löwdin's projections, Nb2's d orbitals hold 4.36 electrons, and dxy + dx²−y² − (dxz + dyz)/2 − dz² is +0.20, with z along the axis of Vzz; Nb4's d orbitals hold 4.34 electrons, and dxy + dx²−y² − (dxz + dyz)/2 − dz² is +0.19, with z along the axis of Vzz; Nb5's d orbitals hold 4.35 electrons, and dxy + dx²−y² − (dxz + dyz)/2 − dz² is +0.16, with z along the axis of Vzz. These counts move charge from anions to cations, so they compare only between sites with like neighbours, and to about 0.03 electron. A positive imbalance makes Vzz more positive, but uneven p orbitals, which aren't counted, often outweigh it.", "Vzz at other sites: Ta −2.16, Ge −0.51.", "At another element's site that isn't called unsure, a coarser mesh of k-points may change the gradient by up to a quarter, or by 0.04 × 10²¹ V/m² where it is small."]}, "run_times": {"this_property": ["r²SCAN single point with electric field gradients (16 atoms, 640 k-points): 14 s on 16 vCPUs (AMD EPYC).", "r²SCAN single point with electric field gradients (16 atoms, 320 k-points): 23 s on 4 vCPUs (AMD EPYC).", "r²SCAN single point (16 atoms, 686 k-points): 14 s on 16 vCPUs (AMD EPYC).", "Together these used 9.0 vCPU-minutes."]}}